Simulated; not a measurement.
{"formula": "MgNi4O8", "space_group": "R-3m", "property": "lattice thermal conductivity", "of": {"temperature_K": 600}, "method": {"name": "the phonons' Boltzmann equation with three-phonon, four-phonon and isotope scattering but none by spins, and wave-like tunnelling between branches, on forces from r²SCAN+U", "program": "The DFT code, phono3py 4.13 and FourPhonon 1.3, with our own scripts for the force constants", "known_error": "In our test of r²SCAN near 300 K on 44 crystals that are bonded in three dimensions, it lay typically 13% above single crystals' measured values and 50% above polycrystals', and one in ten was off by a factor of 2. None of those was a metal or a magnet, or held hydrogen."}, "notes": ["The crystal is taken as perfectly ordered, and any mixing of its elements on one kind of site, as in a solid solution, would usually lower the conductivity, and greatly if their masses differ widely.", "The conductivity is a mean over directions, for the perfect lattice as it is at 0 K, whether or not that survives to this temperature.", "The force constants were fitted to the forces in 46 randomly displaced supercells, with Born charges found by perturbation theory with PBEsol+U, on the crystal as relaxed in that, with a U of 6.2 eV on Ni.", "The forces are those of the antiferromagnetic state that was calculated, at 0 K. Heat that the spins carry is left out, and so is their scattering of phonons. That scattering would lower the lattice's part, above all where the spins are disordered. In our test at 300 K, MnF₂, MnO and MnTe, and NiO and Fe₂O₃ with a U, came out at 0.7 to 1.4 times their measured conductivities, but Cr₂O₃ at 3.4 times.", "The strongest bonds set the cubic forces' share, which says little of a loosely held atom.", "The carriers' medians are weighted by the heat that each mode carries, and that of the free path needn't be the product of the other two. These medians follow whichever modes still carry the heat, so more scattering can raise them.", "The carriers' speed along a direction is only its part that way, and the figures that name no direction are of the mean.", "Branches are counted from the lowest at each wavevector.", "The phonons' mesh has 729 wavevectors, and a listed mode's share of the heat is that of all its equivalent wavevectors together. The modes nearest Γ also stand for the longer waves that the mesh misses, so their shares, and those of the lowest frequencies, depend on the mesh.", "Tunnelling between branches is in the conductivity, and is left out of the shares of the heat and of the medians.", "The grains' walls are taken to scatter every phonon. The values by axis within one grain have the bulk crystal's tunnelling.", "An element's sites are numbered in the order in which the structure lists them.", "The heat capacity and the diffusivity too are the vibrations' alone.", "Wavevectors q are in the reciprocal axes of the conventional cell.", "The remaining notes are on the crystal's structure and ground state.", "In our tests on oxides of divalent Mn or Ni, the gap in r²SCAN with a U was mostly too narrow, by up to 1.8 eV.", "r²SCAN+U can choose the wrong magnetic order, or give one to a crystal that really has none."], "structure": {"cell": {"a": 5.657, "c": 14.46}, "sites": [["Mg", "3a", 0, 0, 0], ["Ni", "3b", 0, 0, 0.5], ["Ni", "9e", 0.5, 0, 0], ["O", "6c", 0, 0, 0.2679], ["O", "18h", 0.1535, 0.8465, 0.5972]], "relaxed_in": "r²SCAN+U (U = 2.4 eV on Ni)", "starting_structure": "a calculated one from the Materials Project"}, "values": {"conductivity_W_per_m_K": 13, "conductivity_by_axis_W_per_m_K": {"a": 17, "b": 17, "c": 6.6}, "isotopically_pure_conductivity_W_per_m_K": 14, "conductivity_in_100_nm_grains_W_per_m_K": 9.1, "conductivity_by_axis_within_one_100_nm_grain_W_per_m_K": {"a": 12, "b": 12, "c": 4.0}, "frequency_below_which_heat_is_carried_in_100_nm_grains_cm-1": {"50%": 125, "90%": 344}, "percent_of_heat_by_the_lowest_three_branches_in_100_nm_grains": 70, "lattice_thermal_diffusivity_mm2_per_s": 3.7, "isochoric_heat_capacity_MJ_per_m3_K": 3.63, "heat_carriers": {"median_free_path_nm": 36, "median_speed_km_per_s": 4.2, "median_lifetime_ps": 7.2, "percent_of_heat_capacity_that_carries_half_the_heat": 1.1}, "heat_carriers_along_the_best_direction": {"median_speed_km_per_s": 3.4, "median_lifetime_ps": 7.0, "percent_of_heat_capacity_that_carries_half_the_heat": 0.78}, "heat_carriers_along_the_worst_direction": {"median_speed_km_per_s": 2.6, "median_lifetime_ps": 13, "percent_of_heat_capacity_that_carries_half_the_heat": 0.3}, "frequency_below_which_heat_is_carried_cm-1": {"50%": 103, "90%": 270}, "percent_of_heat_by_frequency_cm-1": {"0 to 50": 16, "50 to 100": 32, "100 to 150": 24, "150 to 200": 11, "200 to 250": 5, "250 to 300": 4, "300 to 350": 2, "350 to 400": 1, "400 to 450": 1, "over 450": 5}, "percent_of_heat_by_branch": {"1": 18, "2": 31, "3": 30, "4": 2, "5": 2, "6": 3, "7 to 39": 14}, "modes_that_carry_the_most_heat": [{"branch": 3, "at": "q = (1/9, 0, 0)", "equivalent_wavevectors": 6, "frequency_cm-1": 61, "speed_km_per_s": 7.9, "lifetime_ps": 31, "percent_of_heat": 6.6}, {"branch": 2, "at": "q = (1/9, 0, 0)", "equivalent_wavevectors": 6, "frequency_cm-1": 37, "speed_km_per_s": 4.9, "lifetime_ps": 45, "percent_of_heat": 3.7}, {"branch": 3, "at": "q = (1/9, 0, 1/3)", "equivalent_wavevectors": 6, "frequency_cm-1": 70, "speed_km_per_s": 6.9, "lifetime_ps": 23, "percent_of_heat": 3.5}, {"branch": 2, "at": "q = (0, 1/9, 1/3)", "equivalent_wavevectors": 6, "frequency_cm-1": 44, "speed_km_per_s": 4.4, "lifetime_ps": 50, "percent_of_heat": 3.0}, {"branch": 3, "at": "q = (0, 1/9, 1/3)", "equivalent_wavevectors": 6, "frequency_cm-1": 71, "speed_km_per_s": 7.0, "lifetime_ps": 14, "percent_of_heat": 2.1}, {"branch": 1, "at": "q = (0, 1/9, 1/3)", "equivalent_wavevectors": 6, "frequency_cm-1": 43, "speed_km_per_s": 4.0, "lifetime_ps": 42, "percent_of_heat": 2.0}, {"branch": 3, "at": "q = (1/9, 1/9, 1/3)", "equivalent_wavevectors": 12, "frequency_cm-1": 109, "speed_km_per_s": 7.0, "lifetime_ps": 7.0, "percent_of_heat": 1.7}, {"branch": 3, "at": "q = (0, 0, 1/3)", "equivalent_wavevectors": 2, "frequency_cm-1": 45, "speed_km_per_s": 5.7, "lifetime_ps": 40, "percent_of_heat": 1.7}], "heat_capacity_weighted_anharmonic_linewidth_percent_of_frequency": 1.3, "cubic_forces_at_classical_thermal_displacements_percent_of_harmonic": 18, "four_phonon_percent_of_heat_carrying_phonons_scattering": 6, "tunnelling_percent_of_conductivity": 4}, "ground_state": {"method": "r²SCAN+U", "program": "dft", "energy_above_hull_meV_per_atom": 57, "magnetic_order": "antiferromagnetic"}, "notes_on_the_results": {"notes": ["The conductivity would be 7% higher without four-phonon scattering, and unchanged in the relaxation-time approximation.", "Our own correction for the longest sound waves, which phono3py's mesh samples poorly, gives 11% of the conductivity.", "Tunnelling isn't calculated again for the mean values without four-phonon scattering, with one isotope of each element and in grains, but is held at 0.51 W/(m K).", "By the fitted force constants, the lowest optical mode at Γ is 186 cm⁻¹, moving the atoms mostly perpendicular to c, with 88% of its kinetic energy on Ni (64% on Ni1 and 24% on Ni2) and 11% on O; and the lowest mode of the waves that double the cell, at q = (0, 0, 3/2), is 72 cm⁻¹, moving the atoms mostly perpendicular to c, with 57% of its kinetic energy on Ni (57% on Ni2) and 37% on O (25% on O2 and 12% on O1).", "A separate calculation of its harmonic spectrum, by frozen waves, found no imaginary mode at its own wavevectors."]}, "run_times": {"this_property": ["Drawing of randomly displaced supercells: 3 s on 4 vCPUs (AMD EPYC).", "r²SCAN+U single point, 50 runs (spin-polarised): from 35 s (78 atoms, 2×2×2 k-mesh) to 4.6 min (130 atoms, 12 k-points) on 16 vCPUs (AMD EPYC), summing to 88 min.", "PBEsol+U single point (26 atoms, 32 k-points, spin-polarised): 26 s on 4 vCPUs (AMD EPYC).", "PBEsol+U single point (26 atoms, 196 k-points, spin-polarised): 23 s on 16 vCPUs (AMD EPYC).", "PBEsol+U relaxation (26 atoms, 32 k-points, spin-polarised, 5 steps): 11 s on 16 vCPUs (AMD EPYC).", "PBEsol+U single point with band energies, 2 runs (26 atoms, 196 k-points, spin-polarised): 23 s (bands at 26 k-points) and 26 s (bands at 47 k-points) on 16 vCPUs (AMD EPYC).", "PBEsol+U DFPT permittivity and Born charges with their ground state (26 atoms, 108 k-points, 144-point k-mesh for the field's response in a reduced basis, spin-polarised): 8.2 min on 16 vCPUs (AMD EPYC).", "phono3py and FourPhonon, phonon Boltzmann transport with three-phonon scattering and randomly sampled four-phonon processes, after a fit of force constants to given forces (13 atoms, 729 three-phonon q-points): 5.7 min on 16 vCPUs (AMD EPYC).", "Together these used 27 vCPU-hours."]}}